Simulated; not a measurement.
{"title": "Ligand's substitution by a radical, on β-Si₃N₄(0001) with 6.0 NH₂ and 6.0 NH per nm²: first SiH₂Cl₂ binds at N–H and loses Cl as HCl; and in this step the radical NH₂ replaces the grafted group's H, which leaves as a radical", "sort": "ligand's substitution by a radical", "process": "Steps of this sort occur in a plasma's half-cycle of atomic layer deposition. These molecules and this surface are one of many combinations that were calculated for comparison, and need not be a working process.", "equation": "N–SiH₂Cl* + NH₂ → N–SiHCl(NH₂)* + H", "notation": "A star marks what is bound to the surface. The atoms before a grafted atom count the surface's hydrogens that its ligands have taken, and it may be bonded to more.", "surface": "β-Si₃N₄(0001) with 6.0 NH₂ and 6.0 NH per nm², carrying the product of N–H* + SiH₂Cl₂ → N–SiH₂Cl* + HCl. Its Si atom is bonded to one NH of the face's own", "molecules": ["SiH₂Cl₂, dichlorosilane (DCS)", "NH₂, amino radical"], "series": [{"series": "on β-Si₃N₄(0001) with 6.0 NH₂ and 6.0 NH per nm²: first a precursor of Si binds at N–H and loses Cl as HCl; and in this step the radical NH₂ replaces the grafted group's H, which leaves as a radical", "what_changes": "the rest of the precursor", "here": "SiH₂Cl₂"}, {"series": "on β-Si₃N₄(0001) with 6.0 NH₂ and 6.0 NH per nm²: first SiH₂Cl₂ binds at N–H and loses Cl as HCl; and in this step the radical NH₂ replaces the grafted group's L, which leaves as a radical", "what_changes": "which ligand L reacts", "here": "H"}, {"series": "on β-Si₃N₄(0001) with 6.0 NH₂ and 6.0 NH per nm²: first SiH₂Cl₂ binds at N–H and loses Cl as HCl; and in this step the radical R replaces the grafted group's H, which leaves as a radical", "what_changes": "the radical R", "here": "NH₂"}], "method": {"slab": "The slab was cut from the bulk crystal, with five atomic planes. Its lowest layers are held at the bulk's places, and their cut bonds are capped with H. Its top was annealed with the learned potential PET-MAD-S 1.6, and r²SCAN+rVV10 then chose among several forms. The cell has r²SCAN+rVV10's own lattice constants. The crystal's own narrow channels run straight through the slab, to its held back. For this record DFT relaxed all but the 60 held atoms of the slab's 162 (Si₄₆N₆₉H₄₆Cl), in a periodic cell of 13.16 by 13.16 Å at 120° (1.50 nm²) that is 25 Å high. Any DFT that went into making the slab beforehand, as for its lattice constants, was done in our DFT code, another plane-wave PAW code.", "dft": "Plane-wave PAW DFT in VASP 6.6.1, with a cutoff of 500 eV, the Γ point alone, Gaussian smearing of 0.01 eV and a dipole correction. Each gas is one molecule in a box, at the same cutoff. The PAW datasets are VASP's Cl_h, H_GW, N_GW_new and Si, whose projectors are applied in real space on slabs. Structures were converged on r²SCAN+rVV10's own forces, to 0.03 eV/Å unless a doubt says otherwise, by our optimiser, in which a learned potential only chooses the next point, or for some of this step's minima by a preconditioned L-BFGS on DFT's forces alone. Each energy is then a single point from a fresh start, with its total moment held at a whole number. Where a closed shell on a slab had orbitals that polarise easily, or a narrow gap, a start with opposed moments was tried too, and a triplet if that won, if the gap was narrow or, in r²SCAN+rVV10, if one atom had filled and empty levels close together. A molecule with a small gap was tried at other total moments. Other methods began from r²SCAN+rVV10's moments, and on a slab kept an open shell's total. The lowest state is given, and that search can miss a lower one. The values in HSE06-D3(BJ), rev-vdW-DF2 and RPBE are such single points on r²SCAN+rVV10's structures, and not those methods' own minima or saddles. RPBE has no dispersion term, so can put a state that dispersion binds, as it does a large adsorbed molecule, far too high. Short launches in RPBE start each run, seed its spins, and print the charges of r²SCAN+rVV10's orbitals, which they then hold still. Their energies and forces, of which VASP can warn, aren't used.", "search": "Paths were searched with the potential PET-MAD (PET-MAD-S 1.6, learned from r²SCAN without spin), with D3(BJ) added. From 2 choices of reacting atoms it relaxed 224 poses with the bonds half made, tried to climb from 33 of them to saddles, and drove the bonds from 20 other starts, and found 7 paths, repeats included. 2 of the lowest paths were then tried in DFT. The record gives one that runs downhill from the gas if there is one, and otherwise the lowest, preferring those without side reactions. Each saddle has a negative curvature in DFT, and was followed down on both sides. A lower path, or another reaction altogether, may exist. Any barrier between the gas and the path's start wasn't searched for in DFT.", "zero_point_terms": "They are harmonic, from the vibrations of 9 atoms at and around the reacting bonds, with all the others held. Each is for r²SCAN+rVV10's own states, and needn't suit a method whose value is between others. DFT's are from central differences of 0.03 Å, which soften the turning of an X–H, so that a free H₂'s or HF's reads up to about 200i cm⁻¹. "}, "known_errors": ["This sort of step hasn't been checked against measurements. Where 17 of our saddles' energies from the gas were set against experiments, mostly for small molecules on silicon and metals, r²SCAN+rVV10 was off by 0.38 eV on average (70% of their mean size), and too low in 16. On the same structures the error was 0.30 eV (55%) in rev-vdW-DF2, 0.28 eV (51%) in RPBE. These checks, and any counts of repeated searches, are from calculations in our DFT code, another code. On our DFT code's structures for 81 cases, VASP's barriers and energies differed from that code's by a mean 0.016 eV in r²SCAN+rVV10 (1.4% of their mean size), by 0.009 eV or less in HSE06-D3(BJ) and RPBE (under 1%), and by 0.031 eV in rev-vdW-DF2 (3%). In the 38 quickest of 64 cases that were repeated whole, r²SCAN+rVV10's values differed by a median 0.013 eV (1%). But three of those searches ended with another path or site, and had values up to fourfold, or 1.5 eV, apart.", "In 97 random steps of this kind, searched with one potential, a second search with twice the tries found a path more than 0.1 eV lower, or one with no barrier, in 16, where barriers averaged 0.9 eV. Three slower ones hadn't ended, and neither search can find a mechanism that wasn't among its routes.", "In our DFT code, a finer k-mesh moved barriers and reaction energies by under 0.01 eV on average (under 1%), and by 0.17 eV at most.", "Energies are electronic ones, extrapolated to no smearing, with no zero-point, thermal or entropy terms and no spin–orbit coupling. They hold for this slab and coverage, and the slab's size wasn't varied for this case."], "doubts": ["Some of these results are doubtful; see the notes after them."], "reacting_bonds": {"site_and_mechanism": "at the grafted Si", "bonds_to_form": ["Si159–N163"], "bonds_to_break": ["Si159–H161"]}, "outcome": "One saddle was found on the path.", "values": [{"quantity": "barrier", "definition": "The energy of the saddle less that of intermediate 1.", "eV": {"r²SCAN+rVV10": 0.17, "HSE06-D3(BJ)": 0.23, "rev-vdW-DF2": 0.07, "RPBE": 0.17}, "agreement": "The slab's 3 methods with dispersion span 0.16 eV, or 94% of r²SCAN+rVV10's value.", "zero_point_term_to_add_eV": {"r²SCAN+rVV10": 0.08}}, {"quantity": "saddle's energy from the gas", "definition": "The energy of the saddle less that of the reactants apart. It's negative where the saddle lies below the gas's level.", "eV": {"r²SCAN+rVV10": 0.01, "HSE06-D3(BJ)": 0.06, "rev-vdW-DF2": -0.09, "RPBE": 0.21}, "agreement": "The slab's 3 methods with dispersion disagree on the sign, and span 0.15 eV.", "zero_point_term_to_add_eV": {"r²SCAN+rVV10": 0.1}}, {"quantity": "reverse barrier", "definition": "The energy of the saddle less that of the path's end.", "eV": {"r²SCAN+rVV10": 0.84, "HSE06-D3(BJ)": 0.86, "rev-vdW-DF2": 0.74, "RPBE": 0.52}, "agreement": "The slab's 3 methods with dispersion span 0.12 eV, or 14% of r²SCAN+rVV10's value.", "zero_point_term_to_add_eV": {"r²SCAN+rVV10": 0.06}}, {"quantity": "largest rise", "definition": "Each method's own largest rise from one state to a later one, between the reactants and the products, among the states that it calculated. In r²SCAN+rVV10 it's from intermediate 1 to the saddle.", "eV": {"r²SCAN+rVV10": 0.17, "HSE06-D3(BJ)": 0.23, "rev-vdW-DF2": 0.13, "RPBE": 0.21}, "agreement": "The slab's 3 methods with dispersion span 0.10 eV, or 59% of r²SCAN+rVV10's value.", "zero_point_term_to_add_eV": {"r²SCAN+rVV10": 0.08}}, {"quantity": "adsorption energy", "definition": "The energy of intermediate 1 less that of the reactants apart. It's negative where the gas binds, before it reacts. Only places near the reacting sites were searched.", "eV": {"r²SCAN+rVV10": -0.17, "HSE06-D3(BJ)": -0.17, "rev-vdW-DF2": -0.15, "RPBE": 0.04}, "agreement": "The slab's 3 methods with dispersion agree on the sign, and span 0.02 eV, or 12% of r²SCAN+rVV10's value. RPBE, without dispersion, has the opposite sign to r²SCAN+rVV10.", "zero_point_term_to_add_eV": {"r²SCAN+rVV10": 0.02}}, {"quantity": "reaction energy", "definition": "The energy of the products apart less that of the reactants apart. It's negative where the step releases energy. The surface after was relaxed from this path's end, and may not be in its lowest form.", "eV": {"r²SCAN+rVV10": -0.73, "HSE06-D3(BJ)": -0.82, "rev-vdW-DF2": -0.7, "RPBE": -0.44}, "agreement": "The slab's 3 methods with dispersion agree on the sign, and span 0.12 eV, or 16% of r²SCAN+rVV10's value. RPBE, without dispersion, has the same sign as r²SCAN+rVV10.", "zero_point_term_to_add_eV": {"r²SCAN+rVV10": -0.01}}, {"quantity": "reaction energy before anything leaves", "definition": "The energy of the path's end less that of the reactants apart.", "eV": {"r²SCAN+rVV10": -0.84, "HSE06-D3(BJ)": -0.79, "rev-vdW-DF2": -0.83, "RPBE": -0.31}, "agreement": "The slab's 3 methods with dispersion agree on the sign, and span 0.05 eV, or 6% of r²SCAN+rVV10's value. RPBE, without dispersion, has the same sign as r²SCAN+rVV10.", "zero_point_term_to_add_eV": {"r²SCAN+rVV10": 0.04}}, {"quantity": "desorption energy of what leaves", "definition": "The energy of the products apart less that of the path's end. It includes the surface's relaxation afterwards, and no barrier to it was searched for.", "eV": {"r²SCAN+rVV10": 0.11, "HSE06-D3(BJ)": -0.02, "rev-vdW-DF2": 0.13, "RPBE": -0.13}, "agreement": "The slab's 3 methods with dispersion lie on both sides of zero, and span 0.15 eV, or 136% of r²SCAN+rVV10's value. RPBE, without dispersion, has the opposite sign to r²SCAN+rVV10.", "zero_point_term_to_add_eV": {"r²SCAN+rVV10": -0.06}}], "rate_constants": {"about": "log₁₀ of rates in s⁻¹ over one saddle at one site, by harmonic transition-state theory. Each takes its method's energies, and r²SCAN+rVV10's quantum vibrations of the atoms that the zero-point terms cover, with those under 50 cm⁻¹ raised to that. The spread is that of the methods with dispersion. It isn't the whole error, since tunnelling, other paths, anharmonic motion and the other atoms' entropy are left out. None is given where a barrier is too low for the theory, or from a molecule that the method binds by under 3kT. They haven't been checked against measurements, and aren't rates of growth or etching.", "tables": [{"of": "From the gas over the saddle. It's for a free site and an ideal gas at 1 Torr, and holds while adsorbed molecules mostly desorb again. None is given where they would mostly fill the site.", "rates": [{"celsius": 100, "log10_per_second": {"r²SCAN+rVV10": 1.1, "HSE06-D3(BJ)": 0.3, "rev-vdW-DF2": 2.4, "RPBE": -1.7}, "spread_in_decades": 2.1}, {"celsius": 200, "log10_per_second": {"r²SCAN+rVV10": 1.4, "HSE06-D3(BJ)": 0.8, "rev-vdW-DF2": 2.4, "RPBE": -0.8}, "spread_in_decades": 1.6}, {"celsius": 300, "log10_per_second": {"r²SCAN+rVV10": 1.6, "HSE06-D3(BJ)": 1.1, "rev-vdW-DF2": 2.5, "RPBE": -0.2}, "spread_in_decades": 1.4}, {"celsius": 400, "log10_per_second": {"r²SCAN+rVV10": 1.8, "HSE06-D3(BJ)": 1.4, "rev-vdW-DF2": 2.5, "RPBE": 0.2}, "spread_in_decades": 1.1}]}, {"of": "From intermediate 1 over the saddle. The molecule can desorb instead, so this doesn't rank gases by how readily they react.", "rates": [{"celsius": 100, "log10_per_second": {"r²SCAN+rVV10": 7.1, "HSE06-D3(BJ)": 6.3, "rev-vdW-DF2": 8.5, "RPBE": null}, "spread_in_decades": 2.2}, {"celsius": 200, "log10_per_second": {"r²SCAN+rVV10": 7.6, "HSE06-D3(BJ)": 7.0, "rev-vdW-DF2": 8.7, "RPBE": null}, "spread_in_decades": 1.7}]}]}, "notes": ["Where two minima follow each other on the path, the saddle between them wasn't located. They can differ in conformation or in bonding.", "A separate search over sites and conformers found no product of this equation alone that lies more than 0.05 eV below this path's.", "HSE06-D3(BJ)'s exact exchange is on VASP's coarser grid (PRECFOCK = Fast). "], "states": {"about": "All of these are r²SCAN+rVV10's, unless a key names another method. An atom's number is its place in the cell, and a bonded neighbour is any atom within about 1.3 times the sum of the covalent radii, which at a saddle can be a mere contact. Energies count from the surface before the step, with any arriving gas far away. An imaginary wavenumber is from DFT's curvature along a direction that the optimiser's model gave, so its size is roughly a lower limit. Stiff vibrations are the harmonic ones above 1300 cm⁻¹, of the atoms around the reacting bonds alone. An atom's moment is that within its Voronoi cell. A slab's gap and edges are those of the whole thin slab at its k-points, surface states and underside included, so they aren't the material's own. Where a molecule has no bound empty level, its LUMO is a state of its box. The dipole is the whole cell's, and is positive where its positive end is on top. Bader's charges are from VASP's smooth valence density, in basins that critic2 found, and in tests lay up to 0.23 e from those of our DFT code (about 6% of Si's, and 10% of H's). ", "in_order": [{"state": "the surface before the step", "is": "a minimum", "lengths_Å": {"Si159–H161": 1.48}, "stiff_vibrations_per_cm": [2234, 2237, 3271], "bonded_neighbours_Å": {"Si159": "H160 1.48, H161 1.48, N134 1.69, Cl162 2.09", "H161": "Si159 1.48"}, "bader_charges_e": {"Si159": 2.81, "H161": -0.66}, "gap_eV": {"r²SCAN+rVV10": 3.97, "HSE06-D3(BJ)": 4.44}, "band_edges_from_the_vacuum_eV": {"r²SCAN+rVV10": {"highest_filled": -4.7, "lowest_empty": -0.74}, "HSE06-D3(BJ)": {"highest_filled": -5.32, "lowest_empty": -0.88}}, "dipole_e_Å": 0.37}, {"state": "the arriving gas", "is": "a molecule of NH₂", "stiff_vibrations_per_cm": [1527, 3339, 3430], "bonded_neighbours_Å": {"N163": "H164 1.03, H165 1.03"}, "bader_charges_e": {"N163": -0.76}, "moments_muB": {"molecule": 1.0, "N163": 0.86}, "homo_lumo_gap_eV": {"r²SCAN+rVV10": 3.94, "HSE06-D3(BJ)": 5.16}}, {"state": "the path's start", "is": "a minimum", "energy_eV": -0.08, "lengths_Å": {"Si159–N163": 3.56, "Si159–H161": 1.47}}, {"state": "intermediate 1", "is": "a minimum", "energy_eV": -0.17, "lengths_Å": {"Si159–N163": 4.22, "Si159–H161": 1.48}, "stiff_vibrations_per_cm": [1520, 2230, 2244, 3267, 3328, 3420], "bonded_neighbours_Å": {"Si159": "H160 1.48, H161 1.48, N134 1.68, Cl162 2.09", "H161": "Si159 1.48", "N163": "H164 1.03, H165 1.03"}, "bader_charges_e": {"Si159": 2.81, "H161": -0.66, "N163": -0.8}, "moments_muB": {"cell": 1.0, "N163": 0.85}, "gap_eV": {"r²SCAN+rVV10": 0.99, "HSE06-D3(BJ)": 1.99}, "dipole_e_Å": 0.35}, {"state": "the saddle", "is": "a saddle", "energy_eV": 0.01, "lengths_Å": {"Si159–N163": 2.31, "Si159–H161": 1.51}, "angles_deg": {"H161–Si159–N163": 59}, "stiff_vibrations_per_cm": [1511, 2010, 2259, 3309, 3369, 3474], "bonded_neighbours_Å": {"Si159": "H160 1.47, H161 1.51, N134 1.71, N163 2.31, Cl162 2.09", "H161": "Si159 1.51", "N163": "H164 1.02, H165 1.03, Si159 2.31"}, "bader_charges_e": {"Si159": 2.82, "H161": -0.56, "N163": -0.94}, "moments_muB": {"cell": 1.0, "N163": 0.7, "H161": 0.14}, "gap_eV": {"r²SCAN+rVV10": 0.86, "HSE06-D3(BJ)": 1.75}, "dipole_e_Å": 0.49}, {"state": "the path's end", "is": "a minimum", "energy_eV": -0.84, "lengths_Å": {"Si159–N163": 1.7, "Si159–H161": 3.18}, "stiff_vibrations_per_cm": [1579, 2223, 3243, 3329, 3622], "bonded_neighbours_Å": {"Si159": "H160 1.48, N134 1.69, N163 1.70, Cl162 2.10", "H161": "none", "N163": "H164 1.01, H165 1.02, Si159 1.70"}, "bader_charges_e": {"Si159": 2.94, "H161": -0.07, "N163": -1.67}, "moments_muB": {"cell": 1.0, "H161": 0.79, "N163": 0.12}, "gap_eV": {"r²SCAN+rVV10": 2.41, "HSE06-D3(BJ)": 3.34}, "dipole_e_Å": 0.31}, {"state": "the surface after the step", "is": "a minimum", "lengths_Å": {"Si159–N163": 1.69}, "stiff_vibrations_per_cm": [1596, 2234, 3253, 3289, 3582], "bonded_neighbours_Å": {"Si159": "H160 1.48, N134 1.69, N163 1.69, Cl162 2.12", "N163": "H164 1.01, H165 1.02, Si159 1.69"}, "bader_charges_e": {"Si159": 2.94, "N163": -1.72}, "gap_eV": {"r²SCAN+rVV10": 3.99, "HSE06-D3(BJ)": 4.47}, "band_edges_from_the_vacuum_eV": {"r²SCAN+rVV10": {"highest_filled": -4.75, "lowest_empty": -0.76}, "HSE06-D3(BJ)": {"highest_filled": -5.37, "lowest_empty": -0.89}}, "dipole_e_Å": 0.33}, {"state": "the leaving gas", "is": "an atom of H", "bonded_neighbours_Å": {"H161": "none"}, "bader_charges_e": {"H161": 0.0}, "moments_muB": {"molecule": 1.0, "H161": 1.0}}]}, "structures": {"about": "Positions in Å of the reacting groups and the atoms that hold them, with the vacuum along +z. The slab is periodic in its plane, so two bonded atoms may be printed a cell apart. The minima and saddles are r²SCAN+rVV10's.", "the path's start": "N134 1.96 8.90 14.42; Si159 2.61 9.31 15.92; H160 2.78 8.09 16.74; H161 3.86 10.07 15.82; Cl162 1.38 10.56 17.06; N163 4.68 10.28 18.64; H164 3.67 10.45 18.69; H165 5.04 10.80 19.46", "the saddle": "N134 1.97 8.89 14.41; Si159 2.36 9.26 16.03; H160 2.62 7.95 16.64; H161 3.44 10.31 15.86; Cl162 0.71 10.20 16.91; N163 3.58 10.00 17.84; H164 3.43 11.00 18.01; H165 4.59 9.90 17.72", "the path's end": "N134 2.01 8.90 14.40; Si159 2.05 9.19 16.07; H160 2.28 7.92 16.78; H161 2.21 12.33 16.57; Cl162 0.18 9.80 16.81; N163 3.19 10.38 16.48; H164 3.44 10.58 17.43; H165 3.77 10.89 15.81"}, "notes_on_the_results": {"doubts": ["One of the potential's lowest adsorbed complexes reacted as DFT relaxed it, by this step or another, so there may be a way with no barrier, or a deeper well before the saddle."]}, "run_times": ["search for the lowest product with the learned potential PET-MAD and D3(BJ), 2 runs (164 to 165 atoms): 781 to 801 s each on 16 vCPUs (AMD EPYC, AMD EPYC 9755).", "first guesses at the step's saddles with the learned potential PET-MAD and D3(BJ) (164 atoms): 1,188 s on 16 vCPUs (AMD EPYC).", "relaxations with a learned potential, and not DFT (162 atoms): 41 s on one shared H100.", "checks of the proposed structures with the learned potential PET-MAD and D3(BJ) (164 atoms): 56 s on 8 vCPUs (AMD EPYC).", "search for the step's paths with the learned potential PET-MAD and D3(BJ) (165 atoms): 7,802 s on 16 vCPUs (AMD EPYC).", "single points of a molecule or a capped cluster in HSE06-D3(BJ), ωB97M-V, r²SCAN+rVV10, in a triple-zeta basis, in PySCF, 3 runs (1 to 7 atoms): 4 to 25 s each on 8 vCPUs (AMD EPYC, Intel Xeon).", "CCSD(T) of a molecule or a capped cluster in a triple-zeta basis, with MP2 in a quadruple-zeta one, in PySCF, 3 runs (1 to 7 atoms): 3 to 21 s each on 8 vCPUs (Intel Xeon)."]}